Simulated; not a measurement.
{"formula": "Hf4Al11Si", "space_group": "Pmmm", "property": "surface energy and work function", "of": {"face": "(1 1 4)", "termination": "Hf4Al11Si, with Hf4Al11Si at 2.34 Å beneath it as cut"}, "method": {"name": "r²SCAN on a slab", "program": "dft", "known_error": "In our r²SCAN tests, work functions were 0.2 eV too low on average and up to 0.7 (37 faces of 16 crystals), and five elements' mean surface energies within 21% of measurement; compounds' are untested."}, "notes": ["The surface stress is rough: in our test on one face of a metal, it went from 0.8 to 1.9 N/m with the mesh and the thickness.", "The cut breaks 19.3 Hf–Al (2.79 to 3.02 Å), 17.5 Al–Al (2.80 to 2.93 Å), 3.5 Al–Si (2.80 to 2.94 Å) and 1.8 Hf–Si (2.77 Å) bonds per nm², for the two new faces together.", "The slab is bare and stoichiometric. A learned potential (PET-OMat) chose its cut and starting positions, from which r²SCAN relaxed it. A reconstruction may have been missed, and no other thickness was tried.", "The values leave out spin–orbit coupling."], "structure": {"cell": {"a": 3.944, "b": 3.983, "c": 16.962}, "sites": [["Hf", "2q", 0, 0, 0.1215], ["Hf", "2t", 0.5, 0.5, 0.385], ["Al", "1b", 0.5, 0, 0], ["Al", "1d", 0.5, 0, 0.5], ["Al", "1e", 0, 0.5, 0], ["Al", "2q", 0, 0, 0.3727], ["Al", "2r", 0, 0.5, 0.2511], ["Al", "2s", 0.5, 0, 0.2511], ["Al", "2t", 0.5, 0.5, 0.1243], ["Si", "1g", 0, 0.5, 0.5]], "relaxed_in": "r²SCAN", "starting_structure": "a calculated one, made by putting other elements into a structure from the Materials Project or the Crystallography Open Database and relaxing it with the learned potential PET-OMat", "slab": {"atoms": 80, "thickness_A": 11.7, "surface_cell": {"a": 5.61, "b": 20.33, "gamma": 90.3}}}, "values": {"surface_energy_J_per_m2": 1.34, "work_function_eV": 4.31, "tensile_surface_stress_averaged_over_directions_N_per_m": 2.4, "outer_atoms_move_out_from_slab_middle_A": {"Hf": -0.09, "Al": {"least": -0.08, "greatest": 0.31}, "Si": 0.12}}, "ground_state": {"method": "r²SCAN", "program": "dft", "energy_above_hull_meV_per_atom": 24, "magnetic_order": "none"}, "run_times": {"this_property": ["The learned potential PET-OMat, first guess at the structure, which DFT may not use (16 atoms): 6 s on 4 vCPUs (AMD EPYC).", "The learned potential PET-OMat, screening and relaxations of candidate slabs, 3 runs (at most 112 atoms): from 50 s (1 face) to 5.2 min (14 faces) on 16 vCPUs (AMD EPYC), summing to 7.2 min.", "r²SCAN relaxation in a fixed cell, 4 runs (cell with vacuum): from 16 s (16 atoms, 100 k-points, 5 steps) to 1.8 min (80 atoms, 14 k-points, 5 steps) on 16 vCPUs (AMD EPYC), summing to 4.2 min.", "r²SCAN single point, 7 runs: from 14 s (16 atoms, 952 k-points) to 91 s (80 atoms, 30 k-points, cell with vacuum) on 16 vCPUs, summing to 4.8 min.", "Together these used 4.3 vCPU-hours.", "These runs were for 4 cuts of its faces together."]}}